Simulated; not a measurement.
{"formula": "PbBr2", "space_group": "Pnma", "property": "band gap", "method": {"name": "HSE06, without phonons or spin–orbit coupling, but for the values that name the coupling", "program": "dft", "known_error": "In our tests on ten halides of Tl or Pb, HSE06 without spin–orbit coupling missed the measured gap by 0.3 eV on average, either way."}, "notes": ["HSE06's band edges were sought on its k-mesh, at points where the ground state's bands lie at or near their edges, and where its own levels pointed to a narrower gap. So a place that symmetry doesn't fix is usually taken from those bands, and is only rough.", "The change that spin–orbit coupling makes to the gap is from HSE06 made self-consistent with it.", "In our tests on five halides of Tl or Pb, HSE06's gap with the coupling was 0.4 to 1.0 eV narrower than the measured one.", "Coordinates of k are in the reciprocal axes of the conventional cell."], "values": {"band_gap_eV": 4.06, "gap_type": "indirect", "valence_top_at": "near k = (0.39, 0.45, 0.03)", "conduction_bottom_at": "near k = (0.37, 0, 0.41)", "least_direct_gap_eV": 4.18, "least_direct_gap_at": "near k = (0.37, 0, 0.37)", "band_gap_with_spin_orbit_eV": 3.41, "least_direct_gap_with_spin_orbit_eV": 3.5}, "measured": ["The measured band gap is 4.1 eV, below 8 K, by two-photon excitation spectroscopy, on a single crystal, taken here to be of the form with space group Pnma (Iwanaga and Hayashi, arXiv:cond-mat/0208320, 2002).", "The measured optical gap is about 3.97 eV, the peak of an exciton, below 8 K, from polarised reflection spectra, on a single crystal, taken here to be of the form with space group Pnma (Iwanaga et al., Physical Review B, 2000).", "A measured gap includes the effects of vibrations and of spin–orbit coupling, which usually narrow it, and an optical one is lower again by the exciton's binding. Where the gap is indirect, a value that isn't said to be direct or indirect may be the lowest direct gap.", "A measured optical gap includes the effect of vibrations, which usually narrow it, by as much as 1 eV in the widest gaps. The exciton's binding lowers it too, and only some calculations include that. It can lie above a calculated one where the gap is indirect or forbidden, or where it is read from a Tauc plot, which depends on the kind of transition that is assumed.", "Measured: band gap 4.1 eV (8 K, two-photon excitation spectroscopy)."], "structure": {"cell": {"a": 8.005, "b": 4.725, "c": 9.581}, "sites": [["Pb", "4c", 0.2344, 0.25, 0.0896], ["Br", "4c", 0.0172, 0.25, 0.8384], ["Br", "4c", 0.1419, 0.25, 0.4206]], "relaxed_in": "r²SCAN+rVV10", "starting_structure": "a calculated one from the Materials Project"}, "ground_state": {"method": "r²SCAN+rVV10", "program": "dft", "energy_above_hull_meV_per_atom": 0, "band_gap_eV": 3.54, "band_gap_with_spin_orbit_eV": 2.89, "magnetic_order": "none"}, "run_times": {"this_property": ["HSE06 single point with band energies, 2 runs (12 atoms): 23 s (12 k-points, bands at 4 k-points) and 29 s (16 k-points, bands at 11 k-points) on 16 vCPUs (AMD EPYC).", "HSE06+SOC single point with band energies (12 atoms, 12 k-points, bands at 4 k-points): 2.3 min on 16 vCPUs (AMD EPYC).", "Together these used 51 vCPU-minutes."]}}